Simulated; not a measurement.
{"formula": "Y2NiRh3As4", "space_group": "P-4m2", "property": "Bader charges", "method": {"name": "r²SCAN, with Bader's analysis of the density", "program": "our DFT code", "known_error": "In our tests on over 100 crystals, our DFT code's and VASP's mean charges of an element differed by 0.01 e in the median, and by about 0.3 e at most, in perchlorates, where our DFT code's match a calculation with all the electrons."}, "notes": ["Sites are numbered by element in the order of the structure's list, and are given only where an element's atoms differ by 0.05 e or more.", "A Bader charge is not an oxidation state: in a salt it's usually smaller, and in an alloy it also counts how the atoms share the space.", "Our own script averages the atoms' charges, and gives any maximum of the density on a bond between two like atoms of a non-metal or metalloid to those atoms.", "Electrons between the atoms, as in an electride, count as an atom's unless the density has a maximum there."], "caution": "The crystal's structure or ground state is in some doubt; see the notes after the results.", "structure": {"cell": {"a": 4.183, "c": 9.939}, "sites": [["Y", "2g", 0, 0.5, 0.2467], ["Ni", "1a", 0, 0, 0], ["Rh", "1b", 0.5, 0.5, 0], ["Rh", "2g", 0, 0.5, 0.6244], ["As", "1c", 0.5, 0.5, 0.5], ["As", "1d", 0, 0, 0.5], ["As", "2g", 0, 0.5, 0.866]], "relaxed_in": "r²SCAN", "starting_structure": "a calculated one from the Alexandria database"}, "values": {"mean_charges_e": {"Y": 1.78, "Ni": -0.03, "Rh": -0.66, "As": -0.39}, "charges_of_unlike_sites_e": {"Rh1": -0.57, "Rh2": -0.71, "As1": -0.17, "As2": -0.18, "As3": -0.6}, "mean_basin_volumes_Å3": {"Y": 15.5, "Ni": 13.8, "Rh": 18.8, "As": 18.2}}, "ground_state": {"method": "r²SCAN", "program": "our DFT code", "energy_above_hull_meV_per_atom": 122, "magnetic_order": "antiferromagnetic", "kind_of_order_is_decided_in_this_method": false}, "notes_on_the_results": {"notes": ["The remaining notes are on the crystal's structure and ground state.", "The magnetic order is undecided, since the lowest states are too close to rank with confidence. DFT often gives a metal weak moments that the real one lacks, so this one's may not be real."]}, "run_times": {"this_property": ["Our DFT code, r²SCAN single point with Bader charges (20 atoms, 288 k-points, spin-polarised): 2.0 min on 16 vCPUs (Intel Xeon)."]}}